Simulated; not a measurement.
{"title": "On fluorinated α-Al₂O₃(0001), with 10.2 F per nm², In(CH₃)₃ hands one CH₃ to one Al atom, and leaves with one of the surface's halogen atoms", "sort": "barrier of a ligand exchange", "process": "A model of a step in thermal atomic layer etching. Materials and reagents are varied systematically, so this pair needn't be a known or workable etch.", "equation": "F* + In(CH₃)₃ → CH₃* + InF(CH₃)₂", "notation": "A star marks what is bound to the surface. Each gas is the one written molecule, though some would condense or form dimers, as those of Al and Ga do strongly.", "surface": "fluorinated α-Al₂O₃(0001), with 10.2 F per nm². The reacting atom is one of the top Al atoms, chosen for its bonds to F. It starts with 2 O and 2 F as neighbours, of which 1 F is terminal. Only paths that hand the ligand to that atom were searched.", "series": [{"series": "On fluorides and fluorinated surfaces, In(CH₃)₃ hands one CH₃ to a metal atom, and leaves with one of the surface's halogen atoms", "what_changes": "the surface", "here": "fluorinated α-Al₂O₃(0001), with 10.2 F per nm²"}, {"series": "On surfaces of Al₂O₃ that end in a halide, In(CH₃)₃ hands one CH₃ to a metal atom, and leaves with one of the surface's halogen atoms", "what_changes": "the face or the site", "here": "fluorinated α-Al₂O₃(0001), with 10.2 F per nm²"}, {"series": "On fluorinated α-Al₂O₃(0001), with 10.2 F per nm², a reagent hands one CH₃ to one Al atom, and leaves with one of the surface's halogen atoms", "what_changes": "the reagent", "here": "In(CH₃)₃"}, {"series": "On fluorinated α-Al₂O₃(0001), with 10.2 F per nm², M(CH₃)₃ hands one CH₃ to one Al atom, and leaves with one of the surface's halogen atoms", "what_changes": "the central atom M", "here": "In"}], "method": {"slab": "The slab was cut from the bulk crystal, with 4 Al–O₃–Al layers, of which the lowest is held. Some of the top layer's O were each exchanged for two F, at places that were sought with the learned potential PET-MAD and ranked in r²SCAN+rVV10. Its back has the same ending, which is held too. For this record DFT relaxed all but the 42 held atoms of the slab's 154 (Al₅₆O₇₀F₂₈), in a periodic cell of 12.58 by 12.58 Å at 120° (1.37 nm²) that is 27.5 Å high.", "dft": "Plane-wave PAW DFT, with a cutoff of 570 eV (around which the plane waves fade out), the Γ point alone, Gaussian smearing of 0.02 eV and a dipole correction. Each gas is one molecule in a box, at the same cutoff. Structures were converged on r²SCAN+rVV10's own forces, to 0.03 eV/Å unless a doubt says otherwise, by our optimiser, in which a learned potential only chooses the next point. Each energy is then a single point with a search for lower electronic states, magnetic ones included. The values in HSE06-D3(BJ), rev-vdW-DF2, RPBE and ωB97M-V are such single points on r²SCAN+rVV10's structures, and not those methods' own minima or saddles. RPBE has no dispersion term, so can put a state that dispersion binds, as it does a large adsorbed molecule, far too high.", "search": "Paths were searched with the potential PET-MAD (PET-MAD-S 1.6, learned from r²SCAN without spin), with D3(BJ) added. From 45 choices of reacting atoms it relaxed 224 poses with the bonds half made, tried to climb from 39 of them to saddles, and drove the bonds from 20 other starts, and found 20 paths, repeats included. The choices were of these sorts: In goes to a terminal F of the same Al atom; In goes to a terminal F that isn't bonded to that Al atom; In goes to a bridging F of the same Al atom; In goes to a bridging F that isn't bonded to that Al atom. 2 of the lowest paths were then tried in the DFT run that was kept. The record gives one that runs downhill from the gas if there is one, and otherwise the lowest, preferring those without side reactions. A lower path, or another reaction altogether, may exist. Any barrier between the gas and the path's start wasn't searched for in DFT. Where a path's products lie above its saddle, it was ranked mostly by their energy in the potential.", "zero_point_terms": "They are harmonic, from the vibrations of 18 atoms at and around the reacting bonds, with all the others held.", "warnings": "The optimiser's points go through the program's interface for dynamics, which can warn of a trajectory's energy whenever the search jumps to an unrelated structure. A real change of electronic state at a given structure shows against its single point, and is then listed as a doubt."}, "known_errors": ["This sort missed our check against the temperatures at which chlorosilanes begin to exchange Cl for F on fluoride powders, which tests only an order. Over 14 cases, the path's highest point over the free reagent in r²SCAN+rVV10 put 16 of 22 like pairs (73%) in the measured order, where the mark was 75% and chance gives 50%. No other reagent or sort of surface was tested. Si(CH₃)₄, which doesn't react, lay above SiCl₄ on 5 of the 5 fluorides that have both values, where the mark was 5 of 6. No single step's measured barrier was found.", "A search with twice the effort and another seed led DFT to a highest saddle or a product over 0.1 eV lower in 8 of 28 repeated cases (by up to 1.19 eV), and to another sort of outcome in 3. On bare oxides alone, it found a lower one in 4 of 7. A finer k-mesh changed 14 cases' energies by 0.003 eV on average (0.4% of their mean size), and by at most 0.01.", "Molecules and crystals passed our check of the changes between like cases, against measured or tabulated enthalpies, which include the vibrations that these energies lack. r²SCAN+rVV10's mean errors, with their shares of the enthalpies' mean size, were 0.17 eV (5%) for 19 sublimations of halides, 0.10 eV (9%) for 13 gaseous dimers and adducts, 0.31 eV (33%) for 9 gas reactions that each exchange two to four F for Cl (half of it from InF₃ alone) and 0.33 eV (35%) for 4 reactions that form gaseous acetylacetonates. In the first two groups its values mostly lie above the enthalpies. On r²SCAN+rVV10's structures the four shares were 4, 8, 50 and 52% in HSE06-D3(BJ); 11, 10, 39 and 46% in rev-vdW-DF2; 43, 42, 41 and 53% in RPBE; 4, 5, 35 and 24% in ωB97M-V.", "Energies are electronic ones, extrapolated to no smearing, with no zero-point, thermal or entropy terms and no spin–orbit coupling. They hold for this slab and coverage, and the slab's size wasn't varied for this case.", "No deeper bound state was searched for in this case."], "doubts": ["Some of these results are doubtful; see the notes after them."], "reacting_bonds": {"site_and_mechanism": "In goes to a terminal F of the same Al atom", "bonds_to_form": ["C156–Al144", "In155–F153"], "bonds_to_break": ["In155–C156"], "bonds_free_to_break_or_stay": ["F153–Al144"]}, "outcome": "No saddle was found on this path, and the barrier is unknown. The path ran downhill, but from a shallow minimum 0.98 eV above the adsorbed complex, and the way there wasn't calculated. So from that complex this path needs at least that much.", "values": [{"quantity": "barrier", "definition": "No saddle was found, in r²SCAN+rVV10. The other methods didn't test that.", "eV": null}, {"quantity": "adsorption energy", "definition": "The energy of the adsorbed complex less that of the reactants apart. It's negative where the gas binds. That state is a chemically bound adduct, with In155–F151 formed. Only places near the reacting sites were searched.", "eV": {"r²SCAN+rVV10": -1.4, "HSE06-D3(BJ)": -1.34, "rev-vdW-DF2": -1.14, "RPBE": -0.28, "ωB97M-V": -1.29}, "agreement": "The slab's 4 methods with dispersion agree on the sign, and span 0.26 eV, or 19% of r²SCAN+rVV10's value. RPBE, without dispersion, has the same sign as r²SCAN+rVV10.", "zero_point_term_to_add_eV": {"r²SCAN+rVV10": 0.09}}, {"quantity": "reaction energy", "definition": "The energy of the products apart less that of the reactants apart. It's negative where the step releases energy. The surface after was relaxed from this path's end, and may not be in its lowest form.", "eV": {"r²SCAN+rVV10": 0.36, "HSE06-D3(BJ)": 0.35, "rev-vdW-DF2": 0.28, "RPBE": 0.33, "ωB97M-V": 0.39}, "agreement": "The slab's 4 methods with dispersion agree on the sign, and span 0.11 eV, or 31% of r²SCAN+rVV10's value. RPBE, without dispersion, has the same sign as r²SCAN+rVV10.", "zero_point_term_to_add_eV": {"r²SCAN+rVV10": 0.01}}, {"quantity": "reaction energy before anything leaves", "definition": "The energy of the path's end less that of the reactants apart.", "eV": {"r²SCAN+rVV10": -1.46, "HSE06-D3(BJ)": -1.43, "rev-vdW-DF2": -1.26, "RPBE": -0.43, "ωB97M-V": -1.37}, "agreement": "The slab's 4 methods with dispersion agree on the sign, and span 0.20 eV, or 14% of r²SCAN+rVV10's value. RPBE, without dispersion, has the same sign as r²SCAN+rVV10.", "zero_point_term_to_add_eV": {"r²SCAN+rVV10": 0.07}}, {"quantity": "desorption energy of what leaves", "definition": "The energy of the products apart less that of the path's end. It includes the surface's relaxation afterwards, and no barrier to it was searched for.", "eV": {"r²SCAN+rVV10": 1.82, "HSE06-D3(BJ)": 1.79, "rev-vdW-DF2": 1.54, "RPBE": 0.76, "ωB97M-V": 1.76}, "agreement": "The slab's 4 methods with dispersion agree on the sign, and span 0.28 eV, or 15% of r²SCAN+rVV10's value. RPBE, without dispersion, has the same sign as r²SCAN+rVV10.", "zero_point_term_to_add_eV": {"r²SCAN+rVV10": -0.06}}], "notes": ["DFT also converged a saddle of a proposed path, at +0.08 eV from the reactants apart, which isn't on the path that is given.", "DFT's first path began at -0.42 eV from the reactants apart in r²SCAN+rVV10, had no saddle, and left the barrier unknown. It then tried the proposed paths that have saddles. That gave no path, so this record gives the first."], "states": {"about": "All of these are r²SCAN+rVV10's, unless a key names another method. An atom's number is its place in the cell, and a bonded neighbour is any atom within about 1.3 times the sum of the covalent radii, which at a saddle can be a mere contact. Energies count from the surface before the step, with any arriving gas far away. Stiff vibrations are the harmonic ones above 1300 cm⁻¹, of the atoms around the reacting bonds alone. A slab's gap and edges are those of the whole thin slab at its k-points, surface states and underside included, so they aren't the material's own. Where a molecule has no bound empty level, its LUMO is a state of its box. The dipole is the whole cell's, and is positive where its positive end is on top.", "in_order": [{"state": "the surface before the step", "is": "a minimum", "lengths_Å": {"F153–Al144": 1.63}, "bonded_neighbours_Å": {"Al144": "F153 1.63, F137 1.87, O130 1.75, O125 1.75", "F153": "Al144 1.63"}, "bader_charges_e": {"Al144": 2.6, "F153": -0.86}, "gap_eV": {"r²SCAN+rVV10": 6.53, "HSE06-D3(BJ)": 7.62}, "band_edges_from_the_vacuum_eV": {"r²SCAN+rVV10": {"highest_filled": -10.26, "lowest_empty": -3.73}, "HSE06-D3(BJ)": {"highest_filled": -11.18, "lowest_empty": -3.56}}, "dipole_e_Å": -0.01}, {"state": "the arriving gas", "is": "a molecule of InC₃H₉", "lengths_Å": {"In155–C156": 2.17}, "bonded_neighbours_Å": {"In155": "C156 2.17, C160 2.17, C164 2.17", "C156": "H157 1.09, H158 1.09, H159 1.09, In155 2.17"}, "bader_charges_e": {"In155": 1.23, "C156": -0.38}, "homo_lumo_gap_eV": {"r²SCAN+rVV10": 4.75, "HSE06-D3(BJ)": 5.39}}, {"state": "the adsorbed complex", "is": "a minimum off the path, the lowest that was found with the gas whole, which may lie at another site", "energy_eV": -1.4, "lengths_Å": {"In155–C156": 2.57, "C156–Al144": 2.02, "In155–F151": 2.31}, "bonded_neighbours_Å": {"Al144": "F153 1.67, O130 1.81, O125 1.82, C156 2.02", "F151": "Al146 1.68, In155 2.31", "In155": "C164 2.12, C160 2.12, C156 2.57, F151 2.31", "C156": "H159 1.09, H157 1.09, H158 1.09, Al144 2.02, In155 2.57"}, "bader_charges_e": {"Al144": 2.56, "F151": -0.88, "In155": 1.34, "C156": -0.7, "sum over the atoms from the gas": 0.12}, "gap_eV": {"r²SCAN+rVV10": 5.3, "HSE06-D3(BJ)": 6.1}, "dipole_e_Å": 1.58, "other_bonds_since_the_reactants": "F151–In155 formed, and F137–Al144 parted"}, {"state": "the path's start", "is": "a minimum", "energy_eV": -0.42, "lengths_Å": {"C156–Al144": 4.44, "In155–F153": 2.5, "In155–C156": 2.17, "F153–Al144": 1.64}}, {"state": "the path's end", "is": "a minimum", "energy_eV": -1.46, "lengths_Å": {"C156–Al144": 1.97, "In155–F153": 2.18, "In155–C156": 3.05, "F153–Al144": 1.76}, "bonded_neighbours_Å": {"Al144": "F153 1.76, O125 1.79, O130 1.80, C156 1.97", "F153": "Al144 1.76, In155 2.18", "In155": "C164 2.11, C160 2.11, F153 2.18", "C156": "H159 1.09, H157 1.10, H158 1.11, Al144 1.97"}, "bader_charges_e": {"Al144": 2.54, "F153": -0.86, "In155": 1.36, "C156": -0.72}, "gap_eV": {"r²SCAN+rVV10": 5.45, "HSE06-D3(BJ)": 6.31}, "dipole_e_Å": 1.64, "other_bonds_since_the_reactants": "F137–Al144 parted"}, {"state": "the surface after the step", "is": "a minimum", "lengths_Å": {"C156–Al144": 1.91}, "stiff_vibrations_per_cm": [1439, 1441, 3016, 3094, 3094], "bonded_neighbours_Å": {"Al144": "O130 1.77, O125 1.78, C156 1.91, F137 1.93", "C156": "H159 1.09, H157 1.09, H158 1.09, Al144 1.91"}, "bader_charges_e": {"Al144": 2.51, "C156": -0.8}, "gap_eV": {"r²SCAN+rVV10": 5.51, "HSE06-D3(BJ)": 6.4}, "band_edges_from_the_vacuum_eV": {"r²SCAN+rVV10": {"highest_filled": -8.82, "lowest_empty": -3.31}, "HSE06-D3(BJ)": {"highest_filled": -9.52, "lowest_empty": -3.12}}, "dipole_e_Å": 0.31}, {"state": "the leaving gas", "is": "a molecule of InC₂H₆F", "lengths_Å": {"In155–F153": 1.99}, "bonded_neighbours_Å": {"F153": "In155 1.99", "In155": "F153 1.99, C164 2.13, C160 2.13"}, "bader_charges_e": {"F153": -0.77, "In155": 1.41}, "homo_lumo_gap_eV": {"r²SCAN+rVV10": 5.31, "HSE06-D3(BJ)": 6.0}}]}, "structures": {"about": "Positions in Å of the reacting groups and the atoms that hold them, with the vacuum along +z. The minima and saddles are r²SCAN+rVV10's. The slab is periodic in its plane, so two bonded atoms may be printed a cell apart.", "the path's start": "O125 6.86 0.42 14.73; O130 4.07 -0.03 14.76; F137 5.04 2.57 14.80; Al144 5.36 0.88 15.48; F153 5.36 1.20 17.09; In155 5.28 1.13 19.59; C156 4.55 -0.92 19.46; H157 5.27 -1.55 18.94; H158 4.40 -1.34 20.46; H159 3.59 -0.96 18.94; C160 3.87 2.79 19.60; H161 3.61 3.07 20.62; H162 4.31 3.66 19.12; H163 2.95 2.52 19.08; C164 7.42 1.51 19.68; H165 7.66 2.50 19.31; H166 7.79 1.43 20.71; H167 7.96 0.77 19.09", "the path's end": "O125 6.87 0.37 14.78; O130 4.09 -0.04 14.79; F137 5.06 2.71 14.63; Al144 5.45 0.43 15.88; F153 5.55 1.93 16.78; In155 5.73 1.91 18.95; C156 5.39 -0.73 17.47; H157 6.37 -0.94 17.92; H158 4.74 -0.30 18.25; H159 4.93 -1.71 17.32; C160 3.73 2.48 19.32; H161 3.50 2.52 20.38; H162 3.59 3.47 18.87; H163 3.06 1.78 18.82; C164 7.81 1.63 19.14; H165 8.29 2.55 18.84; H166 8.08 1.39 20.17; H167 8.12 0.82 18.48"}, "notes_on_the_results": {"doubts": ["One of the potential's lowest adsorbed complexes reacted as DFT relaxed it, by this step or another, so there may be a way with no barrier."]}, "run_times": ["search for a molecule's low forms with the learned potential OrbMol-v2, 2 runs (10 to 13 atoms): 16 to 18 s each on 8 vCPUs (AMD EPYC).", "search for the step's paths with the learned potential PET-MAD and D3(BJ) (167 atoms): 5,942 s on 16 vCPUs (Intel Xeon).", "r²SCAN+rVV10 relaxation, with the learned potential PET-MAD choosing the steps, 9 runs (154 to 167 atoms): 126 to 634 s each on 16 vCPUs (AMD EPYC, Intel Xeon).", "r²SCAN+rVV10 single point, with a search for lower electronic states, 10 runs (154 to 167 atoms): 59 to 193 s each on 16 vCPUs (AMD EPYC, Intel Xeon).", "r²SCAN+rVV10 relaxation of a molecule in the DFT code, with the learned potential PET-MAD choosing the steps, 4 runs (10 to 13 atoms): 26 to 58 s each on 8 vCPUs (AMD EPYC, Intel Xeon, Intel Xeon 6975P-C).", "r²SCAN+rVV10 single point of a molecule in the DFT code, with a search for lower electronic states, 6 runs (10 to 13 atoms): 39 to 120 s each on 8 vCPUs (AMD EPYC, Intel Xeon, Intel Xeon Platinum 8259CL).", "r²SCAN+rVV10 search for saddles and their ends in the DFT code, with the learned potential PET-MAD choosing the steps, 2 runs (167 atoms): 2,697 to 20,916 s each on 16 vCPUs (Intel Xeon).", "rev-vdW-DF2 single point of a molecule in the DFT code, with a search for lower electronic states, 4 runs (10 to 13 atoms): 19 to 43 s each on 8 vCPUs (AMD EPYC).", "RPBE single point of a molecule in the DFT code, with a search for lower electronic states, 4 runs (10 to 13 atoms): 10 to 28 s each on 8 vCPUs (AMD EPYC).", "HSE06-D3(BJ) single point of a molecule in the DFT code, with a search for lower electronic states, 3 runs (10 to 13 atoms): 25 to 63 s each on 8 vCPUs (AMD EPYC).", "ωB97M-V single point of a molecule in the DFT code, with a search for lower electronic states, 2 runs (10 to 13 atoms): 60 to 87 s each on 8 vCPUs (AMD EPYC).", "rev-vdW-DF2 single point, with a search for lower electronic states, 5 runs (154 to 167 atoms): 50 to 75 s each on 16 vCPUs (AMD EPYC, Intel Xeon).", "RPBE single point, with a search for lower electronic states, 5 runs (154 to 167 atoms): 25 to 51 s each on 16 vCPUs (AMD EPYC, Intel Xeon 6975P-C).", "HSE06-D3(BJ) single point, with a search for lower electronic states, 3 runs (154 to 157 atoms): 15 to 18 s each on one H200.", "ωB97M-V single point, with a search for lower electronic states, 3 runs (154 to 157 atoms): 22 to 31 s each on one H200.", "rev-vdW-DF2 single points on 3 structures in the DFT code, with a search for lower electronic states (167 atoms): 449 s on 16 vCPUs (Intel Xeon).", "RPBE single points on 3 structures in the DFT code, with a search for lower electronic states (167 atoms): 337 s on 16 vCPUs (Intel Xeon).", "HSE06-D3(BJ) single points on 3 structures in the DFT code, with a search for lower electronic states (167 atoms): 52 s on one H100.", "ωB97M-V single points on 3 structures in the DFT code, with a search for lower electronic states (167 atoms): 95 s on one H100.", "r²SCAN+rVV10 force constants by finite differences in the DFT code, 7 runs (154 to 167 atoms): 199 to 2,377 s each on 16 vCPUs (AMD EPYC, Intel Xeon).", "r²SCAN+rVV10 force constants by finite differences in the DFT code, 4 runs (10 to 13 atoms): 63 to 560 s each on 8 vCPUs (AMD EPYC, Intel Xeon).", "search for the lowest product with the learned potential PET-MAD and D3(BJ) (167 atoms): 382 s on 16 vCPUs (Intel Xeon).", "HSE06-D3(BJ) single point, with a search for lower electronic states, 2 runs (157 to 167 atoms): 16 to 17 s each on one H100.", "ωB97M-V single point, with a search for lower electronic states, 2 runs (157 to 167 atoms): 31 s each on one H100.", "search for low forms with the learned potential PET-MAD and D3(BJ) (157 atoms): 2,343 s on 16 vCPUs (AMD EPYC).", "r²SCAN+rVV10 relaxation of a molecule in the DFT code, with the learned potential OrbMol-v2 choosing the steps, 2 runs (10 to 13 atoms): 21 to 29 s each on 16 vCPUs (AMD EPYC).", "HSE06-D3(BJ) single point of a molecule in the DFT code, with a search for lower electronic states (13 atoms): 15 s on one H200.", "ωB97M-V single point of a molecule in the DFT code, with a search for lower electronic states, 2 runs (10 to 13 atoms): 16 to 29 s each on one H200.", "a run of the DFT code that needed more memory (10 atoms): 86 s on 8 vCPUs (AMD EPYC)."]}